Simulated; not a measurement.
{"formula": "LaCu3Al2", "space_group": "Cmcm", "property": "optical response and colour of a metal", "method": {"name": "r²SCAN", "program": "dft", "known_error": "In our tests on 21 metals, its reflectance near 633 nm missed the measured one by 4 percentage points in the median, but by 19 to 28 in copper, TiN and AuAl₂, and in an earlier test by 38 in VN."}, "notes": ["The spectrum is that of independent particles, without local fields or spin–orbit coupling. The free electrons' damping isn't calculated, but taken as 0.1 eV. The transitions between bands are smeared by 0.1 eV, and their lifetimes, which would smooth peaks and dips, are left out.", "A reflectance is a flat surface's at normal incidence, and the colour is that of its mirror reflection in daylight. They and ε are means over polarisations. The film is free-standing and has that mean ε, and the sunlight is AM1.5G. The sphere is far smaller than the wavelength, and a value for a range is a mean over photon energy. The dip is the lowest clear local minimum from 390 to 750 nm, and its place is only rough.", "r²SCAN puts the filled d bands of Cu too high, so any transitions from them begin too low, in a true metal by some tenths of an eV. r²SCAN misplaces the f levels of La, so the transitions from or to them are unreliable.", "The lowest plasmon is taken as the first energy at which ε₁ rises through zero with an ε₂ under 2, or under 5 if that zero is sharp. The strongest peak of energy loss can lie far higher. Over 8 eV ε₁ often grazes zero, so the plasmon can be many eV wide, and another zero could have counted. Its energy hasn't been tested against measurement."], "values": {"unscreened_plasma_energy_of_free_electrons_eV": 3.51, "least_unscreened_plasma_energy_over_polarisations_eV": 3.36, "polarisation_of_plasmon_and_onset": "none, as they are those of the mean ε", "lowest_plasmon_eV": 13.02, "interband_onset_eV": null, "reflectance_percent": {"450 nm": 55, "550 nm": 54, "633 nm": 52, "650 nm": 52}, "permittivity_at_633_nm": {"ε1": 1.1, "ε2": 20}, "dip_in_reflectance": {"wavelength_nm": 650, "reflectance_percent": 52}, "interband_ε2": {"0.5 eV": 61, "0.75 eV": 41, "1 eV": 43, "1.25 eV": 29, "1.5 eV": 24, "2 eV": 20, "3 eV": 12, "5 eV": 7.4}, "colour_CIELAB": {"L*": 79, "a*": -2, "b*": 0, "C*": 2}, "sunlight_absorbed_by_an_opaque_piece_percent": 41, "daylight_through_a_10_nm_film_percent": 22, "width_of_hyperbolic_range_eV": 0.0, "absorption_of_a_small_sphere_in_water_um2_per_um3": {"400 to 700 nm": 16, "700 to 1350 nm": 5.6}, "mean_interband_ε2_from_800_to_2500_nm": 37}, "structure": {"cell": {"a": 9.904, "b": 8.076, "c": 5.217}, "sites": [["La", "4c", 0, 0.1887, 0.25], ["Cu", "4c", 0, 0.5728, 0.25], ["Cu", "8g", 0.1866, 0.776, 0.25], ["Al", "8e", 0.2926, 0, 0]], "relaxed_in": "r²SCAN", "starting_structure": "a calculated one from the Alexandria database"}, "ground_state": {"method": "r²SCAN", "program": "dft", "energy_above_hull_meV_per_atom": 19, "magnetic_order": "none"}, "notes_on_the_results": {"notes": ["The free electrons' plasma energy is 3.51 eV (3.6 along a, 3.6 along b and 3.4 along c). The mean ε₁ first rises through zero at 0.85 eV, but with an ε₂ of 43 that is too damped to count as a plasmon. The lowest zero that is sharp, or has little loss, is the plasmon at 13.02 eV.", "The mean ε₂ of the transitions between bands is already over 1 at 0.3 eV, the lowest energy that is looked at, so no onset is given. A clear window, in which it stays under 1 just above the plasmon, is looked for only where the plasmon lies under 5 eV.", "At 633 nm, by axis, ε is 5.9 + 17i along a, 1.0 + 16i along b and −3.5 + 25i along c. Depending on the polarisation, it reflects 47% along a, 49% along b and 60% along c, a contrast of 13 points.", "The absorption of a small sphere of it in water has no strong, clear peak between 0.5 and 5 eV, but rises to 72 μm² per μm³ by 5 eV. The sphere's plasmon needs ε₁ near −3.5 and a small ε₂.", "From 1.69 eV to 2.38 eV, ε₁ is negative for one polarisation and positive for another, and that is the widest of several such stretches. But to count as hyperbolic it has to be larger in size than ε₂ in both, and no such range is 0.05 eV wide. Within that stretch it comes nearest at 2.08 eV, where ε is 5.4 + 21i along a, 1.9 + 18i along b and −5.5 + 22i along c.", "The remaining notes are on the crystal's structure and ground state.", "The crystal lies 19 meV per atom above another structure of this formula, one from the Materials Project in space group Cmmm."]}, "run_times": {"this_property": ["r²SCAN single point with independent-particle optics (12 atoms, 288 k-points, 144-point k-mesh for the optics, 162 bands, k·p interpolation between the k-points): 2.4 min on 4 vCPUs (Intel Xeon)."]}}